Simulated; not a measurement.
{"formula": "ZrNi4Zn8", "space_group": "I4/mmm", "property": "orbital make-up of the electronic states", "method": {"name": "r²SCAN, with Löwdin's projections of the states", "program": "our DFT code", "known_error": "In our tests on 61 crystals, our DFT code and VASP agreed within 0.05 eV on a centre and 1 point on a share nine times in ten, but another choice of orbitals often changes a share by 10 to 60% of itself, and typically moves a centre by 0.1 eV, or by 0.3 for an early metal's d and 0.7 for a metal's p."}, "notes": ["Our DFT code projects the states on free atoms' orbitals, made orthogonal by Löwdin's method, and our own script averages over energy, so counts and shares are approximate.", "A shell's centre is the mean energy of the middle 80% of its filled states, over all its element's atoms, and its marks are the means around their 10% and 90% points. Its count includes its share of the bonds, so a formally empty shell has one too.", "In our tests against measurement (in arXiv:1505.05245 and arXiv:2007.11150), r²SCAN put the d states of Zn and Cd 1.6 to 3.2 eV too high.", "Energies are from the Fermi level, and states are counted down to −12 eV, or −17 for Zr 4d and Zn 3d. A shell may have gaps between its marks, so its centre is a mean and needn't be a level. Weight in a distant band can pull a mark far out, and the centre too.", "Densities of states are of both spins, and are converged to about 5%, except beside narrow peaks and in dips. Those at the Fermi level are averaged over about 0.1 eV, so beside a steep edge they take in its tail.", "The rest of the states lies in shells that aren't named, such as most elements' outer s, or in no orbital, as between the atoms. Most metals' empty p shells aren't projected on, so their neighbours' counts and shares take in part of that weight."], "values": {"filled_shells": {"Zr 4d": {"electrons_per_atom": 3.6, "centre_eV": -2.09, "lower_mark_eV": -6.0, "upper_mark_eV": -0.2}, "Ni 3d": {"electrons_per_atom": 9.0, "centre_eV": -1.83, "lower_mark_eV": -3.3, "upper_mark_eV": -0.8}, "Zn 3d": {"electrons_per_atom": 10.0, "centre_eV": -7.42, "lower_mark_eV": -8.0, "upper_mark_eV": -6.8}}, "states_at_the_fermi_level_per_eV_per_atom": 0.53, "mean_states_per_eV_per_atom_in_ranges_from_the_fermi_level": {"−1.5 to 0 eV": 0.85, "−0.3 to 0 eV": 0.59, "0 to 0.3 eV": 0.43, "0 to 1.5 eV": 0.4}, "shares_at_the_fermi_level_percent": {"Ni 3d": 36, "Zr 4d": 27, "Zn 3d": 2, "the rest": 35}, "states_at_the_fermi_level_per_eV_per_atom_of_its_element": {"Zr 4d": 1.87, "Ni 3d": 0.62, "Zn 3d": 0.014}}, "structure": {"cell": {"a": 8.354, "c": 4.95}, "sites": [["Zr", "2a", 0, 0, 0], ["Ni", "8f", 0.25, 0.25, 0.25], ["Zn", "8i", 0.3405, 0, 0], ["Zn", "8j", 0.2818, 0.5, 0]], "relaxed_in": "r²SCAN", "starting_structure": "a calculated one from the Alexandria database"}, "ground_state": {"method": "r²SCAN", "program": "our DFT code", "energy_above_hull_meV_per_atom": 10, "magnetic_order": "none"}, "notes_on_the_results": {"notes": ["Within 1.5 eV of the Fermi level the density of states, per eV and atom and averaged over about 0.1 eV, is highest (1.66) at the lower end of that range. Within 1.5 eV of the Fermi level it is lowest (0.25) at the upper end of that range."]}, "run_times": {"this_property": ["Our DFT code, r²SCAN single point with density of states (13 atoms, 8×8×8 k-mesh, 16×16×16 k-mesh for the density of states): 37 s on 16 vCPUs (AMD EPYC)."]}}